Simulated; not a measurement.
{"formula": "RuPS", "space_group": "P2_1/c", "property": "band gap", "method": {"name": "HSE06, without phonons or spin–orbit coupling, but for the values that name the coupling", "program": "dft", "known_error": "In our tests on 13 compounds of Ru, Rh or Os without moments, to which it gave under 2.3 eV, HSE06's gap was always wider than the measured one, by 0.35 eV on average."}, "notes": ["HSE06's band edges were sought on its k-mesh, at points where the ground state's bands lie at or near their edges, and where its own levels pointed to a narrower gap. So a place that symmetry doesn't fix is usually taken from those bands, and is only rough.", "Coordinates of k are in the reciprocal axes of the conventional cell."], "caution": "The crystal's structure or ground state is in some doubt; see the notes after the results.", "values": {"band_gap_eV": 1.24, "gap_type": "indirect", "valence_top_at": "zone-boundary point k = (0.5, 0, 0)", "conduction_bottom_at": "Γ", "least_direct_gap_eV": 1.82, "least_direct_gap_at": "near k = (0.04, 0.35, 0.07)", "band_gap_with_spin_orbit_eV": 1.23}, "structure": {"cell": {"a": 5.747, "b": 5.773, "c": 5.812, "beta": 110.69}, "sites": [["Ru", "4e", 0.226, 0.0024, 0.2073], ["P", "4e", 0.349, 0.1217, 0.6278], ["S", "4e", 0.1645, 0.6212, 0.3091]], "relaxed_in": "r²SCAN", "starting_structure": "a calculated one from the Materials Project"}, "ground_state": {"method": "r²SCAN", "program": "dft", "energy_above_hull_meV_per_atom": 92, "band_gap_eV": 0.69, "magnetic_order": "none"}, "notes_on_the_results": {"notes": ["The gap with spin–orbit coupling is HSE06's, less the 0.01 eV that the coupling takes from the gap in r²SCAN on this structure.", "The remaining notes are on the crystal's structure and ground state.", "The crystal lies 92 meV per atom above another structure of this formula, one from our own calculations in space group P2_1/c too but with its atoms arranged differently."]}, "run_times": {"this_property": ["HSE06 single point with band energies (12 atoms, 90 k-points, bands at 5 k-points): 93 s on 16 vCPUs (Intel Xeon).", "r²SCAN+SOC single point with band energies (12 atoms, 90 k-points, with a search for the band edges over many further k-points): 2.3 min on 16 vCPUs (AMD EPYC).", "Together these used 62 vCPU-minutes.", "Of these, the runs added for a study of the band edges with spin–orbit coupling (methods run: r²SCAN+SOC) used 37 vCPU-minutes.", "A calculation may also rest on runs that weren't added for it."]}}